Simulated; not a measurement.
{"formula": "Sb4O6I", "space_group": "C2/m", "property": "one free layer's structure and bands, and the energy to peel it off the crystal", "method": {"name": "r²SCAN+rVV10", "program": "dft", "known_error": "In our tests its exfoliation energies lay within the wide scatter of measurements for three crystals and 35% under the one measurement for a fourth, and of gapless layers only graphene has been compared, whose work function it put 0.3 eV too low."}, "notes": ["The layer's values leave out spin–orbit coupling.", "The shortest contact between the crystal's layers is O–O.", "The layer was relaxed with about 14 Å of vacuum between its images, keeping its symmetry, and wasn't tested for distortions or unstable vibrations. Its cell is converged to about 0.3% by its stress, with any steps made between relaxations in fixed cells.", "The space group and the ground state are the bulk crystal's, as are the sizes of the errors in the later notes, though their warnings about the method hold for the layer too."], "caution": "The crystal's structure or ground state is in some doubt; see the notes after the results.", "structure": {"free_layer": {"layer_group_in_its_standard_setting": "c2/m11", "cell": {"a": 4.105, "b": 12.303, "gamma": 99.6}, "columns": ["element", "x", "y", "height_Å"], "atoms": [["Sb", 0.1461, 0.2922, -3.123], ["Sb", 0.4193, 0.8387, -2.258], ["Sb", 0.0233, 0.0466, -1.466], ["Sb", 0.6729, 0.3458, -0.528], ["Sb", 0.3271, 0.6542, 0.528], ["Sb", 0.9767, 0.9535, 1.466], ["Sb", 0.5807, 0.1613, 2.258], ["Sb", 0.8539, 0.7078, 3.123], ["O", 0.0659, 0.1318, -3.117], ["O", 0.6434, 0.2869, -2.416], ["O", 0.946, 0.892, -2.168], ["O", 0.5004, 0.0008, -1.765], ["O", 0.1628, 0.3256, -1.143], ["O", 0.3999, 0.7997, -0.329], ["O", 0.6001, 0.2003, 0.329], ["O", 0.8372, 0.6744, 1.143], ["O", 0.4996, 0.9992, 1.765], ["O", 0.054, 0.108, 2.168], ["O", 0.3566, 0.7131, 2.416], ["O", 0.9341, 0.8682, 3.117], ["I", 0.7893, 0.5787, -2.079], ["I", 0.2107, 0.4213, 2.079]], "relaxed_in": "r²SCAN+rVV10"}, "bulk_crystal": {"cell": {"a": 18.784, "b": 4.077, "c": 11.167, "beta": 109.09}, "sites": [["Sb", "4i", 0.0105, 0, 0.2333], ["Sb", "4i", 0.1892, 0, 0.8225], ["Sb", "4i", 0.2321, 0, 0.3409], ["Sb", "4i", 0.418, 0, 0.5164], ["O", "4i", 0.0737, 0, 0.4185], ["O", "4i", 0.083, 0, 0.7208], ["O", "4i", 0.2289, 0, 0.6773], ["O", "4i", 0.2974, 0, 0.2215], ["O", "4i", 0.3109, 0, 0.5091], ["O", "4i", 0.4681, 0, 0.7067], ["I", "4i", 0.3669, 0, 0.977]], "relaxed_in": "r²SCAN+rVV10", "starting_structure": "a calculated one from the Materials Project"}}, "values": {"exfoliation_energy_meV_per_Å2": 29.7, "exfoliation_energy_meV_per_atom": 66, "layer_band_gap_eV": 0.0, "layer_work_function_eV": 5.49, "layer_magnetic_order": "none", "layer_thickness_between_outermost_nuclei_Å": 6.25, "layer_strain_when_freed_percent": {"least": 0.7, "greatest": 1.0}, "layer_spacing_in_the_crystal_Å": 8.25, "shortest_contact_between_layers_Å": 2.79}, "ground_state": {"method": "r²SCAN+rVV10", "program": "dft", "energy_above_hull_meV_per_atom": 97, "magnetic_order": "none"}, "notes_on_the_results": {"notes": ["The layer's bands touch or nearly do, so in this method any gap is under 0.05 eV.", "The remaining notes are on the crystal's structure and ground state.", "The crystal's relaxation moved far from the starting structure.", "The ground state's Fermi level lies about 0.3 eV below a gap of about 2.9 eV, with 2 holes between them for every 22 atoms."]}, "run_times": {"this_property": ["r²SCAN+rVV10 single point, 17 runs (22 atoms): from 34 s (70 k-points, cell with vacuum) to 1.7 min (560 k-points) on 16 vCPUs (AMD EPYC), summing to 21 min.", "r²SCAN+rVV10 relaxation in a fixed cell, 4 runs (22 atoms, 70 k-points, cell with vacuum): from 55 s (6 steps) to 1.7 min (11 steps) on 16 vCPUs (AMD EPYC), summing to 4.6 min.", "r²SCAN+rVV10 single point with band energies (22 atoms, 70 k-points, bands at 115 k-points, cell with vacuum): 75 s on 16 vCPUs (AMD EPYC).", "Together these used 7.2 vCPU-hours."]}}